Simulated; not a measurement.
{"formula": "Sc2AuGa", "space_group": "P4/mmm", "property": "relaxed structure and formation energy", "method": {"name": "r²SCAN", "program": "our DFT code", "known_error": "On alloys and other crystals with few anions or none in our tests, it missed measured formation enthalpies by 0.05 eV per atom and volumes by 1.5% on average. Its competing phases and elements may have used one too. Put on one zero, their energies agreed within 0.13 meV per atom in nine of ten, but about one magnetic run in fifty ended in another state."}, "notes": ["A learned potential took the relaxation's first steps, and DFT finished it. No distortion of lower symmetry was looked for, except any that an order of spins or orbitals brings, so the crystal may be unstable against one.", "The values with spin–orbit coupling rest on a further run, with no atom moved. All the others leave it out. In our tests on six compounds, our DFT code and VASP differed by 0.01 eV per atom on average in the coupling's effect on the formation energy.", "The hull is built from a list of measured and predicted phases of these elements, in the same method. Most of those were relaxed by a learned potential and then loosely by DFT, which in a few left the potential's cell as it was.", "In our tests the cohesive energies of 22 transition metals missed by 0.4 eV per atom on average, and a compound carries its elements' errors in proportion.", "The states at the Fermi level are averaged over about 0.1 eV.", "The formation energy is relative to hcp Sc (ferromagnetic in r²SCAN, unlike the real metal; the moments lower that metal by about 40 meV per Sc atom), fcc Au and α-Ga."], "structure": {"cell": {"a": 3.329, "c": 6.907}, "sites": [["Sc", "2g", 0, 0, 0.2499], ["Au", "1c", 0.5, 0.5, 0], ["Ga", "1d", 0.5, 0.5, 0.5]], "relaxed_in": "r²SCAN", "before_relaxation": {"source": "a calculated one from the Alexandria database", "space_group": "P4/mmm", "cell": {"a": 3.341, "c": 6.981}, "sites": [["Sc", "2g", 0, 0, 0.249], ["Au", "1c", 0.5, 0.5, 0], ["Ga", "1d", 0.5, 0.5, 0.5]]}}, "values": {"formation_energy_eV_per_atom": -0.749, "energy_above_hull_meV_per_atom": 23, "cohesive_energy_eV_per_atom": 4.33, "band_gap_eV": 0.0, "states_at_fermi_level_per_eV_per_atom": 0.51, "unenhanced_sommerfeld_coefficient_mJ_per_K2_per_mol_of_atoms": 1.2, "density_g_per_cm3": 7.74, "volume_Å3_per_atom": 19.13, "magnetic_order": "none", "formation_energy_with_spin_orbit_eV_per_atom": -0.764, "band_gap_with_spin_orbit_eV": 0.0, "states_at_fermi_level_with_spin_orbit_per_eV_per_atom": 0.51, "dimensions_of_bonding": 3, "is_polar": false, "nearest_neighbours_Å": {"Sc–Au": 2.92, "Sc–Ga": 2.92}, "neighbours": {"Sc": "4 Au at 2.92 Å, 4 Ga at 2.92 Å and 6 Sc (4 at 3.33 and 2 at 3.45 Å)", "Au": "8 Sc at 2.92 Å and 4 Au at 3.33 Å", "Ga": "8 Sc at 2.92 Å and 4 Ga at 3.33 Å"}, "shortest_distances_of_other_pairs_Å": {"Au–Ga": 3.45}, "lowest_mixture_of_other_formulas": [{"formula": "ScGa", "space_group": "Cmcm", "share_of_atoms": 0.5, "formation_energy_eV_per_atom": -0.683, "structure_is_from": "the Materials Project"}, {"formula": "ScAu", "space_group": "Cmcm", "share_of_atoms": 0.5, "formation_energy_eV_per_atom": -0.86, "structure_is_by_analogy": true}], "energy_above_that_mixture_meV_per_atom": 23}, "notes_on_the_results": {"notes": ["The ScAu in the mixture lies 5 meV per atom below a measured form, which is in space group Pm-3m (COD 1510291).", "Another structure of this formula, one from the Materials Project in space group Fm-3m, lies 3 meV per atom above the crystal, which counts as a tie, and has nearly the same volume.", "No lower state came from starting with parallel or opposed spins."]}, "run_times": {"relaxation_and_ground_state": ["The learned potential PET-MAD, first guess at the structure, which DFT may not use (4 atoms): 12 s on 4 vCPUs (AMD EPYC).", "Our DFT code, r²SCAN single point, 11 runs: from 6 s (4 atoms, 432 k-points, light settings) to 13 s (8 atoms, 256 k-points, spin-polarised, light settings) on 4 vCPUs (AMD EPYC), summing to 1.7 min.", "Our DFT code, r²SCAN relaxation (4 atoms, 486 k-points, 6 steps): 14 s on 4 vCPUs (AMD EPYC).", "Our DFT code, r²SCAN relaxation (4 atoms, 2,700 k-points, 7 steps): 14 s on 16 vCPUs (AMD EPYC).", "Our DFT code, r²SCAN single point with band energies (4 atoms, 576 k-points, bands at 270 k-points): 13 s on 4 vCPUs (AMD EPYC).", "Our DFT code, r²SCAN single point with density of states (4 atoms, 1,728 k-points): 13 s on 4 vCPUs (AMD EPYC).", "Our DFT code, r²SCAN+SOC single point with density of states (4 atoms, 1,728 k-points): 13 s on 16 vCPUs (AMD EPYC).", "Together these used 17 vCPU-minutes."]}}